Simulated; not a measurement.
{"molecule": "Co(NMe2)", "what": "The cross section and rate for the ionisation of (dimethylamido)cobalt by electrons, with its polarisability, in the gas", "formula": "C2H6CoN", "ligands": {"NMe2": "dimethylamido"}, "about": "Each species is calculated as one molecule in vacuum, in its lowest form found. Molecules are chosen to fill series, and some have never been made.", "series": ["The ions of M(NMe2), in the gas", "The ions of CoX, in the gas"], "method": {"structure": "The lowest form found of the neutral, a triplet, from starts that the learned potential OrbMol-v2 proposed. It was relaxed in ωB97X-D3(BJ), in PySCF.", "cross_section": "The binary-encounter-Bethe (BEB) model of Kim and Rudd (Phys. Rev. A 50, 3954), a formula with no fitted constant, on the binding and kinetic energies of Hartree–Fock orbitals from PySCF 2.15.1. Those are in def2-TZVP. The level with the largest share (57%) of the orbital that ωB97X-D3(BJ)'s ion lacks is moved to ωB97M-V's vertical ionisation energy, as is any that lies above that, and the others keep Hartree–Fock's energies, which are often too deep. The rates depend strongly on those levels, so they're rougher than the peak. It's the total over all the ions that a collision gives, but leaves out excitation followed by autoionisation. Orbitals of like energies are listed together. Atoms beyond Ne have that basis uncontracted, and SBKJC core potentials, after Huo and Kim (Chem. Phys. Lett. 319, 576). Ionisation from those cores is left out.", "on_G₀W₀'s_levels": "The same sum, on ωB97X-D3(BJ)'s orbitals in that basis, with their binding energies from PySCF's G₀W₀ (density-fitted, by analytic continuation), and with no level moved. Each estimates a band of the photoelectron spectrum, without spin–orbit coupling, though beyond about 20 eV a real band often breaks up into satellites. Levels that DFT puts deeper than 40 eV only keep DFT's energies, and are marked so. A level's make-up is Löwdin's, in the free atoms' orbitals. Each spin has levels of its own, which only roughly stand for the ion's multiplets.", "dipole_and_polarisability": "ωB97M-V without its VV10 term, in PySCF, with all electrons in x2c-TZVPPall and diffuse functions. The polarisability is the electronic part alone, from the dipole in small static fields."}, "checks_against_measurements": ["On 1 measured peak cross section of a transition metal's compound, BEB on Hartree–Fock's levels is off by 0.30 Å² (2.0%), but that is too few to judge. BEB on G₀W₀'s levels is off by 9.7%.", "The rates, and the cross sections away from the peak, aren't checked.", "On 23 measured first photoelectron bands of transition metals' compounds (mostly closed shells), G₀W₀ is off by a mean of 0.25 eV (2.6%) and at most 0.7 eV, which passes the limit of 5% that was set beforehand. Their deeper levels aren't checked.", "On 16 measured polarisabilities (of hydrides, halides, three metallocenes and OsO4), ωB97M-V is off by a mean of 0.31 Å³ (3.6%), which passes the limit of 6% that was set beforehand, as do its trends. It had no case like this one, so this counts as unchecked."], "doubts": ["Some of these results are doubtful; see the notes after them."], "vertical_ionisation_energy_eV": {"ωB97M-V": 6.76, "PBE0-D3(BJ)": 6.61, "r²SCAN-D4": 6.65, "B2GP-PLYP-D3(BJ)": 6.21, "CCSD(T)": 6.8}, "Hartree–Fock_orbitals_[binding_eV,kinetic_eV,electrons]": [[7.6, 49.0, 1], [8.1, 41.1, 1], [8.5, 92.1, 1], [9.3, 116.4, 1, "moved to the ionisation energy"], [11.2, 189.8, 1], [11.5, 203.1, 1], [11.9, 88.2, 1], [12.6, 106.3, 2], [13.0, 38.7, 1], [13.0, 204.1, 1], [13.2, 113.2, 1], [13.6, 28.9, 2], [14.3, 207.2, 1], [14.7, 165.7, 1], [15.2, 40.8, 1], [15.3, 56.9, 1], [15.7, 25.9, 1], [16.0, 30.9, 1], [16.0, 67.0, 1], [16.2, 34.1, 1], [21.4, 41.1, 2], [24.7, 36.7, 2], [30.7, 46.7, 2], [75.4, 113.6, 3], [81.1, 114.6, 3], [118.9, 59.9, 1], [123.7, 60.3, 1], [305.0, 436.0, 4], [421.1, 601.9, 2]], "BEB_cross_section_Å²": {"8 eV": 0.109, "10 eV": 0.675, "12 eV": 1.25, "15 eV": 2.36, "20 eV": 4.7, "30 eV": 8.07, "50 eV": 11.1, "70 eV": 11.9, "100 eV": 11.9, "200 eV": 10.0, "500 eV": 6.28, "1000 eV": 3.94}, "its_peak": {"eV": 83, "Å²": 12.0}, "BEB_rate_coefficient_for_Maxwellian_electrons_m³_per_s": {"kT = 2 eV": {"value": 7.4e-16, "with_the_methods'_highest_and_lowest_ionisation_energies": [7.3e-16, 8.3e-16]}, "kT = 3 eV": {"value": 4e-15, "with_the_methods'_highest_and_lowest_ionisation_energies": [4e-15, 4.3e-15]}, "kT = 5 eV": {"value": 2e-14, "with_the_methods'_highest_and_lowest_ionisation_energies": [1.9e-14, 2e-14]}, "kT = 10 eV": {"value": 8.7e-14, "with_the_methods'_highest_and_lowest_ionisation_energies": [8.7e-14, 8.9e-14]}}, "on_G₀W₀'s_levels": {"G₀W₀_levels_[binding_eV,kinetic_eV,electrons,make-up]": [[6.8, 88.2, 1, "56% Co 4s, 41% Co 3d"], [7.4, 61.3, 1, "71% N 2p"], [7.7, 53.3, 1, "66% N 2p"], [8.0, 198.6, 1, "96% Co 3d"], [8.3, 203.8, 1, "99% Co 3d"], [8.6, 113.4, 1, "41% Co 3d, 24% N 2p"], [9.6, 204.3, 1, "94% Co 3d"], [9.8, 212.6, 1, "100% Co 3d"], [10.6, 216.4, 1, "100% Co 3d"], [10.9, 196.3, 1, "90% Co 3d"], [11.1, 59.5, 1, "40% N 2p, 21% C 2p"], [11.7, 110.7, 1, "45% Co 3d, 20% C 2p"], [12.6, 35.1, 2, "52% C 2p, 34% H 1s"], [13.3, 28.2, 2, "59% C 2p, 38% H 1s"], [14.5, 39.3, 2, "46% C 2p, 29% N 2p"], [14.9, 26.5, 1, "53% C 2p, 27% H 1s"], [15.1, 30.4, 2, "48% C 2p, 24% H 1s"], [15.4, 35.7, 1, "45% C 2p, 23% N 2p"], [19.5, 42.4, 2, "31% H 1s, 22% C 2p"], [22.3, 38.1, 2, "48% C 2s, 32% H 1s"], [26.6, 47.9, 2, "42% N 2s, 28% C 2s"], [66.1, 113.4, 3, "100% Co 3p", "DFT's"], [69.5, 114.7, 3, "100% Co 3p", "DFT's"], [104.3, 59.8, 1, "99% Co 3s", "DFT's"], [107.4, 60.2, 1, "99% Co 3s", "DFT's"], [279.5, 435.5, 4, "99% C 1s", "DFT's"], [391.0, 601.5, 2, "100% N 1s", "DFT's"]], "BEB_cross_section_Å²": {"8 eV": 0.166, "10 eV": 0.826, "12 eV": 1.59, "15 eV": 3.03, "20 eV": 5.84, "30 eV": 9.72, "50 eV": 13.0, "70 eV": 13.8, "100 eV": 13.7, "200 eV": 11.4, "500 eV": 7.14, "1000 eV": 4.47}, "its_peak": {"eV": 80, "Å²": 13.9}, "BEB_rate_coefficient_for_Maxwellian_electrons_m³_per_s": {"kT = 2 eV": 9.4e-16, "kT = 3 eV": 5e-15, "kT = 5 eV": 2.4e-14, "kT = 10 eV": 1.1e-13}, "agreement": "Its first level, at 6.82 eV, is 2% above ωB97M-V's vertical ionisation energy without its spin–orbit shift. Its peak is 16% above that on Hartree–Fock's levels, and its rate at kT = 3 eV is 27% above theirs."}, "in_ωB97M-V": {"dipole_moment_D": 2.1, "mean_polarisability_Å³": "It has no value, since the dipole didn't change linearly with the field."}, "atoms_in_ωB97X-D3(BJ)_Å": "Co 0.000 0.000 0.000; C 1.617 -1.988 1.254; N 1.375 -0.594 0.965; C 2.370 0.264 1.567; H 2.600 -2.316 0.877; H 0.858 -2.623 0.791; H 1.602 -2.189 2.338; H 2.388 0.160 2.664; H 2.175 1.314 1.338; H 3.383 0.026 1.202", "notes_on_the_results": {"doubts": ["The methods disagree on the spin of Co(NMe2): the quintet is lower in B2GP-PLYP-D3(BJ), by up to 0.04 eV. The relaxed Co(NMe2) is taken as the triplet in every method.", "In ωB97M-V, Co(NMe2) is a mixture of spins (⟨S²⟩ is 2.20, against 2.00 for a pure triplet), and no energy is corrected for that.", "In PBE0-D3(BJ), Co(NMe2) slid away from the electronic state that it started in.", "The lowest state of Co(NMe2)⁺ at the neutral's structure differs from the neutral's by more than one electron's orbital, so a spectrum's first strong band may be another's."]}, "run_times": ["ωB97X-D3(BJ) relaxations of a neutral species, with its vibrations, and its single points in four functionals and with spin–orbit coupling, and its ions at that structure, its Hartree–Fock orbitals and its dipole in small fields, in PySCF (10 atoms): 2,132 s on 4 vCPUs (AMD EPYC).", "ωB97X-D3(BJ) single points of a neutral and its cation, with the neutral's Hartree–Fock orbitals and G0W0 levels, in PySCF (10 atoms): 101 s on 4 vCPUs (AMD EPYC)."]}